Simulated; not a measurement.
{"series": "Core levels after adsorption of compounds of Ru on hydroxylated α-Al₂O₃(0001), with 15.3 bridging OH per nm²", "what_changes": "the ligands", "about": "These values are gathered from the members' own records, and the series may have further members that aren't given here. A pair of members is compared in the methods that have both. The methods disagree on it if two put it in opposite orders, each by more than any stated margin, and it's otherwise too close to tell if one is within that margin. Signs are counted likewise. A percentage is null where the mean size is within the margin. Agreement between methods doesn't show that they're right.", "quantities": [{"quantity": "Ru 3d5/2 binding energy from the clean face's vacuum level, in eV", "methods_and_checks": ["Plane-wave PAW DFT in VASP 6.6.1, as the difference of total energies with and without a core hole, corrected on a surface for the hole's periodic images. Each functional takes the same structure, which r²SCAN+rVV10 in our DFT code relaxed, mostly from a learned potential's proposal. Each element's binding energies are tied to one measured line, so the functionals' agreement on their size shows little, and it's their changes between members that test them. The runs have a frozen core, and on our test molecules r²SCAN's 2p shifts of Al, Si, P and S were on average 6 to 7% larger than all-electron PySCF's, by up to 0.6 eV, and some metals' were off by as large a share or more. A small shift whose initial- and final-state parts nearly cancel can be off by a larger one. A member with unlike atoms of an element gives the sort that its note names. Unless the quantity names an element, that atom can be of another element from one member to the next, as the one that binds comes first. Outside metals each face has its own zero, its vacuum level, so a change of binding energy between faces includes that of their potentials, and spectra wouldn't show it as it stands. Members can differ in their site and coverage, and their own records have the known errors."], "members": [{"member": "RuCp2", "note": "3d5/2 of Ru in RuCp2 (which has no bond to the surface), bonded to 10 C; its sort is unchecked against measurements", "r²SCAN": 284.94, "HSE06": 284.92, "PBEsol": 284.85}, {"member": "Ru(chd)(CO)3", "note": "3d5/2 of Ru in Ru(chd)(CO)3 (which has no bond to the surface), bonded to 7 C; its sort is unchecked against measurements", "r²SCAN": 286.56, "HSE06": 286.42, "PBEsol": 286.36}, {"member": "Ru(dmbd)(CO)3", "note": "3d5/2 of Ru in Ru(dmbd)(CO)3 (which has no bond to the surface), bonded to 7 C; its sort is unchecked against measurements", "r²SCAN": 286.13, "HSE06": 286.02, "PBEsol": 285.92}, {"member": "Ru(C6H6)(chd)", "note": "3d5/2 of Ru in Ru(C6H6)(chd) (which has no bond to the surface), bonded to 10 C; its sort is unchecked against measurements", "r²SCAN": 284.43, "HSE06": 284.33, "PBEsol": 284.4}, {"member": "Ru(EtCp)2", "note": "3d5/2 of Ru in Ru(EtCp)2 (which has no bond to the surface), bonded to 10 C; its sort is unchecked against measurements", "r²SCAN": 284.71, "HSE06": 284.7, "PBEsol": 284.62}, {"member": "Ru(EtCp)(dmpd)", "note": "3d5/2 of Ru in Ru(EtCp)(dmpd) (which has no bond to the surface), bonded to 10 C; its sort is unchecked against measurements", "r²SCAN": 284.8, "HSE06": 284.79, "PBEsol": 284.69}], "agreement": {"margin": 0.1, "all methods": {"on_each_member's_sign": {"agree": 6, "disagree": 0}, "on_each_pair's_order": {"agree": 14, "disagree": 0, "too_close_to_tell": 1}}, "HSE06 against r²SCAN": {"on_each_member's_sign": {"agree": 6, "disagree": 0}, "on_each_pair's_order": {"agree": 14, "disagree": 0, "too_close_to_tell": 1}, "mean_difference": -0.065, "mean_absolute_difference_as_percent_of_the_mean_size": 0.0, "mean_absolute_difference_in_changes_between_members_as_percent_of_their_mean_size": 6.8}, "PBEsol against r²SCAN": {"on_each_member's_sign": {"agree": 6, "disagree": 0}, "on_each_pair's_order": {"agree": 14, "disagree": 0, "too_close_to_tell": 1}, "mean_difference": -0.122, "mean_absolute_difference_as_percent_of_the_mean_size": 0.0, "mean_absolute_difference_in_changes_between_members_as_percent_of_their_mean_size": 8.3}}}, {"quantity": "shift of the named atom's line from the free molecule's, in eV", "methods_and_checks": ["Plane-wave PAW DFT in VASP 6.6.1, as the difference of total energies with and without a core hole, corrected on a surface for the hole's periodic images. Each functional takes the same structure, which r²SCAN+rVV10 in our DFT code relaxed, mostly from a learned potential's proposal. Each element's binding energies are tied to one measured line, so the functionals' agreement on their size shows little, and it's their changes between members that test them. The runs have a frozen core, and on our test molecules r²SCAN's 2p shifts of Al, Si, P and S were on average 6 to 7% larger than all-electron PySCF's, by up to 0.6 eV, and some metals' were off by as large a share or more. A small shift whose initial- and final-state parts nearly cancel can be off by a larger one. A member with unlike atoms of an element gives the sort that its note names. Unless the quantity names an element, that atom can be of another element from one member to the next, as the one that binds comes first. Outside metals each face has its own zero, its vacuum level, so a change of binding energy between faces includes that of their potentials, and spectra wouldn't show it as it stands. Members can differ in their site and coverage, and their own records have the known errors."], "members": [{"member": "RuCp2", "note": "3d5/2 of Ru in RuCp2 (which has no bond to the surface), bonded to 10 C; counted from free RuCp2's Ru bonded to 10 C; its sort is unchecked against measurements", "r²SCAN": -0.83, "HSE06": -0.85, "PBEsol": -0.87}, {"member": "Ru(chd)(CO)3", "note": "3d5/2 of Ru in Ru(chd)(CO)3 (which has no bond to the surface), bonded to 7 C; counted from free Ru(chd)(CO)3's Ru bonded to 7 C; its sort is unchecked against measurements", "r²SCAN": -0.85, "HSE06": -0.85, "PBEsol": -0.88}, {"member": "Ru(dmbd)(CO)3", "note": "3d5/2 of Ru in Ru(dmbd)(CO)3 (which has no bond to the surface), bonded to 7 C; counted from free Ru(dmbd)(CO)3's Ru bonded to 7 C; its sort is unchecked against measurements", "r²SCAN": -1.28, "HSE06": -1.24, "PBEsol": -1.3}, {"member": "Ru(C6H6)(chd)", "note": "3d5/2 of Ru in Ru(C6H6)(chd) (which has no bond to the surface), bonded to 10 C; counted from free Ru(C6H6)(chd)'s Ru bonded to 10 C; its sort is unchecked against measurements", "r²SCAN": -0.92, "HSE06": -0.93, "PBEsol": -0.94}, {"member": "Ru(EtCp)2", "note": "3d5/2 of Ru in Ru(EtCp)2 (which has no bond to the surface), bonded to 10 C; counted from free Ru(EtCp)2's Ru bonded to 10 C; its sort is unchecked against measurements", "r²SCAN": -0.77, "HSE06": -0.79, "PBEsol": -0.8}, {"member": "Ru(EtCp)(dmpd)", "note": "3d5/2 of Ru in Ru(EtCp)(dmpd) (which has no bond to the surface), bonded to 10 C; counted from free Ru(EtCp)(dmpd)'s Ru bonded to 10 C; its sort is unchecked against measurements", "r²SCAN": -0.81, "HSE06": -0.83, "PBEsol": -0.84}], "agreement": {"margin": 0.1, "all methods": {"on_each_member's_sign": {"agree": 6, "disagree": 0}, "on_each_pair's_order": {"agree": 6, "disagree": 0, "too_close_to_tell": 9}}, "HSE06 against r²SCAN": {"on_each_member's_sign": {"agree": 6, "disagree": 0}, "on_each_pair's_order": {"agree": 6, "disagree": 0, "too_close_to_tell": 9}, "mean_difference": -0.005, "mean_absolute_difference_as_percent_of_the_mean_size": 2.0, "mean_absolute_difference_in_changes_between_members_as_percent_of_their_mean_size": 12.8}, "PBEsol against r²SCAN": {"on_each_member's_sign": {"agree": 6, "disagree": 0}, "on_each_pair's_order": {"agree": 6, "disagree": 0, "too_close_to_tell": 9}, "mean_difference": -0.0283, "mean_absolute_difference_as_percent_of_the_mean_size": 3.1, "mean_absolute_difference_in_changes_between_members_as_percent_of_their_mean_size": 4.5}}}, {"quantity": "C 1s binding energy from the clean face's vacuum level, in eV", "methods_and_checks": ["Plane-wave PAW DFT in VASP 6.6.1, as the difference of total energies with and without a core hole, corrected on a surface for the hole's periodic images. Each functional takes the same structure, which r²SCAN+rVV10 in our DFT code relaxed, mostly from a learned potential's proposal. Each element's binding energies are tied to one measured line, so the functionals' agreement on their size shows little, and it's their changes between members that test them. The runs have a frozen core, and on our test molecules r²SCAN's 2p shifts of Al, Si, P and S were on average 6 to 7% larger than all-electron PySCF's, by up to 0.6 eV, and some metals' were off by as large a share or more. A small shift whose initial- and final-state parts nearly cancel can be off by a larger one. A member with unlike atoms of an element gives the sort that its note names. Unless the quantity names an element, that atom can be of another element from one member to the next, as the one that binds comes first. Outside metals each face has its own zero, its vacuum level, so a change of binding energy between faces includes that of their potentials, and spectra wouldn't show it as it stands. Members can differ in their site and coverage, and their own records have the known errors."], "members": [{"member": "RuCp2", "note": "1s of C in RuCp2 (which has no bond to the surface), bonded to H, 2 C and Ru; its sort is unchecked against measurements", "r²SCAN": 289.22, "HSE06": 289.29, "PBEsol": 289.32}, {"member": "Ru(chd)(CO)3", "note": "1s of C in Ru(chd)(CO)3 (which has no bond to the surface), bonded to H, 2 C and Ru; its sort is unchecked against measurements", "r²SCAN": 289.25, "HSE06": 289.26, "PBEsol": 289.39}, {"member": "Ru(dmbd)(CO)3", "note": "1s of C in Ru(dmbd)(CO)3 (which has no bond to the surface), bonded to 2 H, C and Ru; its sort is unchecked against measurements", "r²SCAN": 288.5, "HSE06": 288.53, "PBEsol": 288.61}, {"member": "Ru(C6H6)(chd)", "note": "1s of C in Ru(C6H6)(chd) (which has no bond to the surface), bonded to H, 2 C and Ru; the mean of 4 at 288.30 and 6 at 289.42 in r²SCAN; its sort is unchecked against measurements", "r²SCAN": 288.97, "HSE06": 289.03, "PBEsol": 289.08}, {"member": "Ru(EtCp)2", "note": "1s of C in Ru(EtCp)2 (which has no bond to the surface), bonded to H, 2 C and Ru; its sort is unchecked against measurements", "r²SCAN": 288.88, "HSE06": 288.95, "PBEsol": 288.98}, {"member": "Ru(EtCp)(dmpd)", "note": "1s of C in Ru(EtCp)(dmpd) (which has no bond to the surface), bonded to 2 H, C and Ru; its sort is unchecked against measurements", "r²SCAN": 288.0, "HSE06": 288.03, "PBEsol": 288.12}], "agreement": {"margin": 0.1, "all methods": {"on_each_member's_sign": {"agree": 6, "disagree": 0}, "on_each_pair's_order": {"agree": 13, "disagree": 0, "too_close_to_tell": 2}}, "HSE06 against r²SCAN": {"on_each_member's_sign": {"agree": 6, "disagree": 0}, "on_each_pair's_order": {"agree": 13, "disagree": 0, "too_close_to_tell": 2}, "mean_difference": 0.045, "mean_absolute_difference_as_percent_of_the_mean_size": 0.0, "mean_absolute_difference_in_changes_between_members_as_percent_of_their_mean_size": 5.3}, "PBEsol against r²SCAN": {"on_each_member's_sign": {"agree": 6, "disagree": 0}, "on_each_pair's_order": {"agree": 13, "disagree": 0, "too_close_to_tell": 2}, "mean_difference": 0.113, "mean_absolute_difference_as_percent_of_the_mean_size": 0.0, "mean_absolute_difference_in_changes_between_members_as_percent_of_their_mean_size": 3.1}}}, {"quantity": "O 1s binding energy from the clean face's vacuum level, in eV", "methods_and_checks": ["Plane-wave PAW DFT in VASP 6.6.1, as the difference of total energies with and without a core hole, corrected on a surface for the hole's periodic images. Each functional takes the same structure, which r²SCAN+rVV10 in our DFT code relaxed, mostly from a learned potential's proposal. Each element's binding energies are tied to one measured line, so the functionals' agreement on their size shows little, and it's their changes between members that test them. The runs have a frozen core, and on our test molecules r²SCAN's 2p shifts of Al, Si, P and S were on average 6 to 7% larger than all-electron PySCF's, by up to 0.6 eV, and some metals' were off by as large a share or more. A small shift whose initial- and final-state parts nearly cancel can be off by a larger one. A member with unlike atoms of an element gives the sort that its note names. Unless the quantity names an element, that atom can be of another element from one member to the next, as the one that binds comes first. Outside metals each face has its own zero, its vacuum level, so a change of binding energy between faces includes that of their potentials, and spectra wouldn't show it as it stands. Members can differ in their site and coverage, and their own records have the known errors."], "members": [{"member": "Ru(chd)(CO)3", "note": "1s of O in Ru(chd)(CO)3 (which has no bond to the surface), bonded to C; its sort is unchecked against measurements", "r²SCAN": 538.29, "HSE06": 538.35, "PBEsol": 538.27}, {"member": "Ru(dmbd)(CO)3", "note": "1s of O in Ru(dmbd)(CO)3 (which has no bond to the surface), bonded to C; its sort is unchecked against measurements", "r²SCAN": 537.97, "HSE06": 538.07, "PBEsol": 537.96}], "agreement": {"margin": 0.1, "all methods": {"on_each_member's_sign": {"agree": 2, "disagree": 0}, "on_each_pair's_order": {"agree": 1, "disagree": 0}}, "HSE06 against r²SCAN": {"on_each_member's_sign": {"agree": 2, "disagree": 0}, "on_each_pair's_order": {"agree": 1, "disagree": 0}, "mean_difference": 0.08, "mean_absolute_difference_as_percent_of_the_mean_size": 0.0, "mean_absolute_difference_in_changes_between_members_as_percent_of_their_mean_size": 12.5}, "PBEsol against r²SCAN": {"on_each_member's_sign": {"agree": 2, "disagree": 0}, "on_each_pair's_order": {"agree": 1, "disagree": 0}, "mean_difference": -0.015, "mean_absolute_difference_as_percent_of_the_mean_size": 0.0, "mean_absolute_difference_in_changes_between_members_as_percent_of_their_mean_size": 3.1}}}]}